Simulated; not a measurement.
{"material": "amorphous SiO₂/largely crystalline HfO₂ with an oxide layer of 75% Th and 25% Mo", "family": "dipole layers between amorphous silica and largely crystalline hafnia", "design": {"dopant": "Mo", "codopant": "Th", "share": 75}, "added_cations_1e14_per_cm2": {"Mo": 1.81, "Th": 5.44}, "method": "Learned potentials made this structure. NEP89 quenched the two films, and PET-MAD relaxed them, and then, with every mass set to 25 u, melted the middle of the stack at 5000 K, held it at 3200 K for 4.5 ps, cooled it to 1400 K in 9 ps and then to 100 K, and relaxed it. r²SCAN at 500 eV (PAW, Γ point, dipole correction) then relaxed it for up to 12 steps, towards 0.12 eV/Å. Atoms tagged 0 stayed where the potentials put them, and those tagged 2 moved as one body. The undoped stacks' and crystalline oxides' values were calculated beforehand in the DFT code, with the same PAW files. A threshold shift is the vacuum step of a blank, which is the same stack with a layer of HfO₂, less this stack's.", "check_against_measurements": "This method missed its check: for six elements, differences between mean shifts were 0.32 V off, where 0.25 was allowed and predicting no change gives 0.44. That supports a large change's direction, and not its size. The other quantities are unchecked. No measured shift was compared for Mo. No measured shift was compared for Th.", "limits": "There is no silicon channel, gate metal or fixed charge, and the layer was put at the interface by hand. The potentials have no explicit long-range electrostatics. PET-MAD's energies favour large dipoles more than r²SCAN's do, so it probably exaggerates differences between layers. The slab's free faces can set its gap. The melt's height is fixed by an assumed volume for each oxide, which the added thickness mostly repeats.", "note": "This is one small glass. Its step scatters from glass to glass by 0.6 to 1.2 V, depending on the layer, so only the mean of many is a prediction. A state's shares are as the DFT code divides it among the atoms, and another division would give other shares.", "zero_of_the_shifts": "The blank only adds HfO₂ to HfO₂, which should shift nothing, yet its vacuum step lies 0.26 ± 0.05 V from that of the stack with no layer, for an unknown cause. So the zero of these shifts is unsure by about that much, and those from the blank were mostly more negative than the measured ones.", "threshold_shift_of_all_cells_V": {"mean": -0.302, "standard_error": 0.068, "cells": 125, "mean_from_the_stack_with_no_layer": -0.033}, "r2SCAN": {"vacuum_step_hafnia_less_silica_eV": -2.164, "slab_gap_eV": 2.854, "highest_filled_state_shares": {"Si": 0.0, "O": 0.96, "Hf": 0.04, "Mo": 0.0, "Th": 0.0}, "lowest_empty_state_shares": {"Si": 0.01, "O": 0.39, "Hf": 0.01, "Mo": 0.56, "Th": 0.03}, "threshold_shift_V": -0.14, "largest_force_left_eV_per_angstrom": 0.261, "dopants": {"Mo": {"effective_coordination_number": 4.04, "oxygen_bond_angstrom": 1.8, "share_of_its_oxygens_on_Si": 0.56, "share_of_its_oxygens_on_Hf": 0.11}, "Th": {"effective_coordination_number": 6.01, "oxygen_bond_angstrom": 2.358, "share_of_its_oxygens_on_Si": 0.47, "share_of_its_oxygens_on_Hf": 0.53}}, "Si_O_Si_bridges": 38, "oxygens_on_one_Si": 20, "O_O_bonds": 0}, "structure_from_the_learned_potentials": {"cell_angstrom": [10.5, 10.5, 30.0], "elements": "Si O Si Si Si O O Si O O Si O O O O O Si O Si O O O O Si O Si Si O O O O Si O O O Si Si Si O O O Si Si Si Si O Si O O O O O O Si O O Si O O O O O O O O O Si O O Si O O Hf Hf O O O O Hf O Hf O O O O O O O Hf O O O O Hf Hf O O O Hf Hf O O Hf Hf O O O Hf O O O O O O O Hf Hf O Hf O O O O O O O O Hf O Hf O Hf Hf O O Hf O Hf O Hf O Hf Hf O O O Mo Th O O Th O O O Th O O Th O O Mo O O O O O O Th O Th", "tags": "00010100000110000111010101100011010000111011011010101100001101001110101121222121112211121121222212212221221122112221221111221112121121122122111111111111111111111111111111", "positions_angstrom": [[4.517, 4.554, 6.175], [3.075, 4.313, 6.868], [4.161, 9.939, 6.192], [9.064, 7.254, 12.03], [8.043, 7.101, 6.258], [4.49, 0.657, 10.166], [4.951, 3.144, 5.519], [3.866, 0.668, 8.673], [1.1, 3.578, 8.535], [8.564, 9.489, 8.624], [5.426, 1.963, 6.536], [9.565, 9.929, 15.186], [4.478, 4.281, 13.93], [9.339, 2.092, 8.263], [1.422, 2.11, 6.428], [8.844, 5.83, 5.661], [1.598, 0.598, 7.009], [7.817, 0.494, 10.668], [8.699, 9.595, 13.846], [9.0, 8.412, 10.898], [9.036, 8.365, 6.32], [6.801, 3.962, 11.03], [6.899, 2.22, 7.101], [0.57, 2.822, 14.188], [2.257, 0.732, 8.487], [6.485, 5.536, 11.085], [8.841, 9.858, 10.169], [7.51, 6.721, 7.756], [4.508, 1.939, 7.89], [8.569, 0.456, 6.367], [2.642, 5.872, 12.736], [1.074, 5.768, 13.221], [5.689, 4.797, 7.282], [6.612, 2.563, 13.439], [2.621, 10.382, 5.973], [6.006, 6.187, 8.054], [9.541, 4.578, 6.377], [8.461, 1.982, 6.882], [5.244, 5.939, 12.061], [5.945, 6.081, 9.652], [10.379, 0.017, 10.43], [9.264, 9.726, 7.156], [4.67, 6.875, 16.021], [0.452, 9.998, 16.005], [1.624, 3.633, 6.982], [0.995, 1.65, 13.125], [3.965, 0.731, 11.695], [5.227, 0.574, 5.721], [7.844, 6.244, 11.685], [0.638, 4.596, 6.118], [4.211, 2.181, 12.389], [5.017, 7.252, 7.334], [8.864, 8.04, 13.439], [4.186, 5.726, 13.241], [9.304, 4.631, 8.01], [4.519, 5.859, 5.184], [5.155, 7.275, 5.707], [0.322, 10.137, 7.201], [10.491, 6.453, 12.194], [4.736, 8.447, 16.435], [6.736, 7.377, 5.323], [1.871, 0.056, 15.513], [4.384, 8.617, 5.286], [4.37, 9.854, 7.832], [1.018, 6.366, 14.726], [9.68, 3.367, 10.465], [5.031, 2.775, 13.69], [8.979, 3.137, 5.86], [6.857, 0.896, 16.362], [10.008, 3.449, 8.896], [4.459, 10.136, 12.759], [4.706, 1.91, 15.053], [3.616, 2.929, 23.296], [1.889, 6.556, 20.641], [8.859, 1.518, 22.81], [3.618, 1.556, 24.77], [1.868, 4.047, 22.993], [1.973, 0.087, 18.787], [0.117, 2.932, 23.291], [7.136, 2.647, 21.134], [5.362, 1.893, 17.32], [1.418, 2.798, 15.562], [5.364, 1.518, 22.81], [3.614, 6.816, 24.741], [3.415, 6.203, 16.751], [0.126, 7.879, 21.091], [1.853, 7.672, 18.935], [1.871, 9.303, 22.982], [5.297, 6.517, 20.676], [3.664, 0.104, 20.697], [7.116, 4.377, 24.814], [10.42, 5.426, 20.52], [3.613, 4.374, 24.816], [0.119, 8.187, 23.262], [5.364, 5.525, 24.38], [8.865, 4.044, 22.999], [8.621, 0.082, 19.062], [3.622, 9.613, 24.8], [8.869, 0.262, 24.388], [2.176, 1.559, 16.995], [5.364, 4.044, 23.004], [0.118, 4.377, 24.808], [7.119, 8.183, 23.266], [3.588, 3.911, 19.41], [0.115, 6.816, 24.734], [5.362, 6.772, 22.788], [3.524, 2.658, 21.085], [8.782, 6.613, 20.687], [5.373, 9.301, 22.985], [1.868, 6.776, 22.784], [5.603, 7.867, 19.149], [7.103, 7.928, 21.193], [7.113, 1.559, 24.771], [0.12, 9.614, 24.8], [0.118, 1.558, 24.761], [8.875, 1.35, 20.7], [3.62, 8.184, 23.263], [7.113, 6.817, 24.742], [6.978, 3.9, 19.485], [3.597, 7.861, 21.006], [1.921, 5.087, 19.018], [10.346, 4.375, 17.399], [8.86, 6.773, 22.784], [7.123, 9.614, 24.805], [6.856, 3.353, 17.43], [3.553, 5.362, 20.928], [7.115, 0.104, 21.101], [1.868, 5.525, 24.372], [8.676, 7.936, 19.158], [7.114, 2.93, 23.297], [0.12, 2.685, 21.128], [7.137, 9.239, 19.604], [8.866, 5.524, 24.374], [0.14, 0.208, 20.804], [0.073, 0.738, 17.106], [5.371, 0.262, 24.389], [1.872, 1.52, 22.808], [0.176, 3.854, 19.309], [8.868, 9.302, 22.982], [1.872, 0.262, 24.386], [8.247, 4.467, 15.578], [1.908, 1.23, 20.664], [5.374, 1.157, 20.779], [7.142, 5.391, 20.909], [5.339, 2.542, 19.309], [1.016, 9.168, 12.833], [0.726, 0.138, 12.075], [8.68, 2.194, 16.51], [0.679, 4.192, 13.345], [8.995, 6.906, 16.456], [8.15, 2.409, 11.813], [1.719, 2.518, 19.04], [6.158, 6.24, 16.42], [3.935, 0.427, 17.028], [1.178, 6.232, 16.854], [8.863, 2.781, 19.152], [7.141, 9.851, 14.099], [3.782, 9.162, 18.708], [5.698, 0.08, 18.913], [3.631, 3.02, 17.45], [7.868, 5.664, 16.773], [8.142, 5.416, 18.592], [2.376, 0.468, 11.385], [9.323, 0.186, 12.785], [4.513, 6.856, 14.397], [5.278, 5.058, 19.17], [9.497, 2.469, 14.449], [0.06, 9.262, 19.051], [0.639, 8.604, 16.817], [5.137, 10.12, 14.851]]}, "structure_after_r2SCAN": {"cell_angstrom": [10.5, 10.5, 30.0], "elements": "Si O Si Si Si O O Si O O Si O O O O O Si O Si O O O O Si O Si Si O O O O Si O O O Si Si Si O O O Si Si Si Si O Si O O O O O O Si O O Si O O O O O O O O O Si O O Si O O Hf Hf O O O O Hf O Hf O O O O O O O Hf O O O O Hf Hf O O O Hf Hf O O Hf Hf O O O Hf O O O O O O O Hf Hf O Hf O O O O O O O O Hf O Hf O Hf Hf O O Hf O Hf O Hf O Hf Hf O O O Mo Th O O Th O O O Th O O Th O O Mo O O O O O O Th O Th", "tags": "00010100000110000111010101100011010000111011011010101100001101001110101121222121112211121121222212212221221122112221221111221112121121122122111111111111111111111111111111", "positions_angstrom": [[4.517, 4.554, 6.175], [3.075, 4.313, 6.868], [4.161, 9.939, 6.192], [8.8, 7.492, 12.068], [8.043, 7.101, 6.258], [4.361, 0.638, 10.205], [4.951, 3.144, 5.519], [3.866, 0.668, 8.673], [1.1, 3.578, 8.535], [8.564, 9.489, 8.624], [5.426, 1.963, 6.536], [8.751, 10.415, 15.106], [4.279, 4.558, 13.752], [9.339, 2.092, 8.263], [1.422, 2.11, 6.428], [8.844, 5.83, 5.661], [1.598, 0.598, 7.009], [7.604, 0.685, 10.49], [8.238, 9.867, 13.648], [8.667, 8.646, 10.964], [9.036, 8.365, 6.32], [6.466, 4.197, 11.311], [6.899, 2.22, 7.101], [0.088, 3.115, 14.012], [2.257, 0.732, 8.487], [6.236, 5.783, 11.182], [8.662, 10.03, 10.126], [7.51, 6.721, 7.756], [4.508, 1.939, 7.89], [8.569, 0.456, 6.367], [2.376, 6.169, 12.665], [0.819, 6.011, 13.131], [5.689, 4.797, 7.282], [6.326, 2.633, 13.725], [2.621, 10.382, 5.973], [6.006, 6.187, 8.054], [9.541, 4.578, 6.377], [8.461, 1.982, 6.882], [4.972, 6.363, 12.034], [5.872, 6.145, 9.649], [10.195, 0.154, 10.381], [9.264, 9.726, 7.156], [4.128, 7.22, 16.068], [-0.39, 10.364, 15.987], [1.624, 3.633, 6.982], [0.678, 1.831, 13.213], [3.673, 0.969, 11.63], [5.227, 0.574, 5.721], [7.596, 6.462, 11.778], [0.638, 4.596, 6.118], [4.171, 2.41, 12.195], [5.017, 7.252, 7.334], [8.622, 8.303, 13.482], [3.909, 6.036, 13.19], [9.304, 4.631, 8.01], [4.519, 5.859, 5.184], [5.155, 7.275, 5.707], [0.322, 10.137, 7.201], [10.235, 6.724, 12.143], [4.267, 8.818, 16.357], [6.736, 7.377, 5.323], [1.058, 0.353, 15.534], [4.384, 8.617, 5.286], [4.37, 9.854, 7.832], [0.65, 6.548, 14.648], [9.548, 3.38, 10.451], [4.752, 3.023, 13.594], [8.979, 3.137, 5.86], [6.058, 1.203, 16.27], [10.008, 3.449, 8.896], [3.887, 10.381, 12.784], [4.052, 2.249, 14.869], [2.683, 3.14, 23.16], [0.954, 6.794, 20.509], [7.926, 1.73, 22.675], [2.685, 1.768, 24.634], [0.936, 4.258, 22.858], [1.084, 0.312, 18.66], [-0.816, 3.144, 23.155], [6.17, 2.859, 20.995], [4.477, 2.446, 16.952], [0.545, 3.117, 15.551], [4.432, 1.73, 22.674], [2.681, 7.028, 24.605], [2.743, 6.798, 16.777], [-0.787, 8.101, 20.957], [0.922, 7.921, 18.803], [0.938, 9.515, 22.846], [4.372, 6.714, 20.549], [2.728, 0.335, 20.596], [6.184, 4.589, 24.679], [9.545, 5.632, 20.414], [2.68, 4.586, 24.68], [-0.813, 8.398, 23.126], [4.432, 5.736, 24.244], [7.932, 4.255, 22.863], [7.714, 0.264, 18.999], [2.69, 9.824, 24.664], [7.936, 0.474, 24.252], [1.337, 1.843, 16.958], [4.432, 4.256, 22.868], [-0.814, 4.588, 24.673], [6.186, 8.395, 23.13], [2.684, 4.15, 19.269], [-0.817, 7.028, 24.598], [4.429, 6.983, 22.652], [2.646, 2.885, 20.929], [7.842, 6.78, 20.54], [4.441, 9.513, 22.849], [0.936, 6.988, 22.648], [4.676, 8.046, 19.059], [6.186, 8.104, 21.082], [6.181, 1.77, 24.636], [-0.812, 9.826, 24.664], [-0.814, 1.769, 24.625], [7.945, 1.563, 20.573], [2.688, 8.396, 23.128], [6.181, 7.028, 24.607], [6.094, 4.118, 19.353], [2.659, 8.073, 20.884], [0.985, 5.327, 18.804], [9.245, 4.66, 17.238], [7.928, 6.985, 22.649], [6.19, 9.825, 24.67], [6.132, 3.713, 17.196], [2.596, 5.573, 20.764], [6.206, 0.323, 21.03], [0.935, 5.736, 24.237], [7.778, 8.14, 19.052], [6.181, 3.142, 23.161], [-0.782, 2.933, 20.988], [6.225, 9.434, 19.541], [7.933, 5.736, 24.239], [-0.758, 0.454, 20.683], [-0.822, 1.102, 17.037], [4.439, 0.474, 24.253], [0.94, 1.732, 22.673], [-0.789, 4.079, 19.174], [7.936, 9.513, 22.847], [0.939, 0.474, 24.25], [7.46, 4.809, 15.297], [1.012, 1.461, 20.533], [4.465, 1.386, 20.61], [6.195, 5.574, 20.82], [4.46, 2.735, 19.044], [0.919, 9.47, 12.747], [0.519, 0.416, 12.008], [7.857, 2.53, 15.967], [0.508, 4.42, 13.173], [8.387, 7.091, 16.455], [7.848, 2.55, 11.723], [0.832, 2.788, 18.906], [5.552, 6.499, 16.545], [3.177, 0.861, 16.99], [0.434, 6.556, 16.774], [7.945, 2.994, 19.076], [6.657, 10.083, 13.675], [2.918, 9.396, 18.547], [4.751, 0.161, 18.942], [2.723, 3.454, 17.238], [7.287, 5.807, 16.735], [7.357, 5.62, 18.634], [2.082, 1.011, 11.246], [9.048, 0.381, 12.652], [4.103, 7.079, 14.437], [4.376, 5.254, 19.054], [8.967, 2.907, 13.949], [-0.882, 9.493, 18.963], [-0.255, 8.922, 16.708], [4.777, 10.407, 14.778]]}, "run_times": ["melt and quench of 2 cells with the learned potential PET-MAD, 64 runs (170 atoms): 2,316 to 6,025 s each on 4 vCPUs (AMD EPYC, Intel Xeon).", "r²SCAN relaxation, 127 runs (170 atoms): 137 to 1,621 s each on 16 vCPUs (AMD EPYC, Intel Xeon).", "HSE06 single point, 4 runs (170 atoms): 528 to 2,302 s each on 16 vCPUs (AMD EPYC, Intel Xeon)."]}